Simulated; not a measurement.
{"subject": "Segregation of W to the coincidence interface of Mo(110) with O-terminated α-quartz SiO2(0001)", "series": ["Guests at the coincidence interface of Mo(110) with O-terminated α-quartz SiO2(0001), in which the guest changes", "W at the interfaces of Mo (bcc), in which the other material or the faces that meet changes"], "method": "Plane-wave PAW r²SCAN, at a cutoff of 540 eV, with no spin–orbit coupling, zero-point energy or entropy. The periodic cell has 203 sites and one guest for every 1.19 nm² of the interface, 9.5 Å from its images. Its size is fixed, and its second interface, whose atoms are held, is 12.6 Å away across the Mo. The learned potential PET-MAD proposed forms at the interface from 48 starts. r²SCAN relaxed 17 of those forms, mostly the likeliest to be lowest. The perfect crystal, in a cell of 128 sites, was searched likewise. The starts had the guest both on sites and in holes, and an atom that it replaces goes to the perfect crystal. A guest beside a vacancy wasn't tried, and a large one may lie lower there. Nor was it tried on the sites of the SiO2 or inside that, where it may lie lower. Relaxations ran to 0.015 eV/Å, looser than the program's default, on 3 k-points with a Gaussian smearing of 0.25 eV. Each energy is a single point on 20 k-points, at a smearing of 0.15 eV, with a search for lower electronic states, extrapolated to no smearing. In those the program solves a few k-points and interpolates to the rest, which isn't its default, and the search's trials take a coarser mesh. The other cells' meshes are about as dense. The other methods are such single points on r²SCAN's lowest structures, scaled to their own volume of Mo: PBEsol (510 eV, lengths × 0.9932) and RPBE (510 eV, lengths × 1.008). Neighbours are an element's atoms up to 1.25 times as far as its nearest. A segregation energy is a form's energy less that of the guest's lowest form in the perfect crystal, so a negative one means that the interface binds it. Whether the guest would dissolve or precipitate isn't tested.", "known_errors": "In our tests on 6 cases at interfaces, twice the area moved the lowest segregation energy by 0.04 eV on average (8% of the mean size, and at most 0.11 eV), and the change in the work of separation by 0.07 eV on average (8% of the mean size, and at most 0.18 eV). Harder searches on other potentials found a form over 0.05 eV lower, in the bulk or at the interface, in none of 20 random cases, and on the faces in 4 of 20. None of those tests had a compound wire or SiO2. ", "lab_check": "Too few measurements could be compared to pass or fail our segregation energies at interfaces. Against the only one, a loosely measured enthalpy at Al's interface with Al₂O₃, r²SCAN bound the guest too weakly, by 57% of the measured size.", "clean_interface": {"method": "r²SCAN", "surface_cells_of_wire_and_partner": [17, 6], "angle_between_their_shortest_lattice_vectors_deg": 4.7, "wire_strain_percent": 0, "partner_principal_strains_percent": [-0.9, -4.3], "wire_thickness_A": 12.6, "partner_thickness_A": 11.2, "wire_atoms_in_a_full_layer": 17, "wire_atoms_added_at_the_interface": -1, "wires_outer_layers": [{"atoms": 16, "spacing_from_the_partners_first_layer_A": 1.59}], "pairs_across_the_interface": {"Mo-O": {"shortest_A": 2.06, "within_2.64_A": {"pairs_per_nm2": 23.5, "mean_A": 2.2}}, "Mo-Si": {"shortest_A": 2.78, "within_3.18_A": {"pairs_per_nm2": 8.4, "mean_A": 3.01}}}, "parted_face": "The faces keep the interface's own arrangement or number of atoms, so they aren't both perfect.", "work_of_adhesion_against_a_perfect_face_J_m2": 6.02, "work_of_parting_one_layer_within_the_wire_J_m2": 5.9, "bonds_that_the_partners_bare_face_formed_A": {"O-O": [1.44, 1.45, 1.61, 1.62]}, "partner": "Every layer of it has distorted, by 0.21 to 0.85 Å.", "found_by": "learned potentials' searches over translations and the number of the wire's atoms, with the lowest forms relaxed in r²SCAN. The orientation and termination were chosen, and the interface was kept sharp."}, "in_the_perfect_crystal": [{"form": "in place of Mo", "r²SCAN": {"site_without_the_guest": {"neighbours": "14 Mo at a mean 2.91 Å", "Voronoi_volume_A3": 15.6}, "guest_to_neighbours_A": {"Mo": [2.73, 2.73, 2.73, 2.73, 2.73, 2.73, 2.73, 2.73, 3.15, 3.15, 3.15, 3.15, 3.15, 3.15]}, "guest_Voronoi_volume_A3": 15.7, "largest_move_of_the_host_A": 0.0, "guest_Bader_charge_e": -0.18}}], "at_the_interface": [{"form": "in place of Mo, 3.0 Å from the plane", "such_places_per_nm2": 0.84, "r²SCAN": {"site_without_the_guest": {"neighbours": "14 Mo at a mean 2.89 Å", "Voronoi_volume_A3": 15.5}, "guest_to_neighbours_A": {"Mo": [2.72, 2.72, 2.72, 2.73, 2.73, 2.74, 2.74, 2.74, 3.04, 3.04, 3.13, 3.14, 3.15, 3.15]}, "guest_Voronoi_volume_A3": 15.5, "largest_move_of_the_host_A": 0.01, "guest_Bader_charge_e": -0.12, "segregation_energy_eV": -0.02}}, {"form": "in place of Mo, 2.9 Å from the plane", "such_places_per_nm2": 0.84, "r²SCAN": {"site_without_the_guest": {"neighbours": "14 Mo at a mean 2.91 Å", "Voronoi_volume_A3": 15.7}, "guest_to_neighbours_A": {"Mo": [2.69, 2.71, 2.71, 2.73, 2.75, 2.75, 2.77, 2.77, 3.06, 3.13, 3.14, 3.14, 3.16, 3.17]}, "guest_Voronoi_volume_A3": 15.7, "largest_move_of_the_host_A": 0.01, "guest_Bader_charge_e": -0.09, "segregation_energy_eV": -0.01}}, {"form": "in place of Mo, 3.0 Å from the plane", "such_places_per_nm2": 0.84, "r²SCAN": {"site_without_the_guest": {"neighbours": "14 Mo at a mean 2.90 Å", "Voronoi_volume_A3": 15.6}, "guest_to_neighbours_A": {"Mo": [2.69, 2.69, 2.71, 2.73, 2.73, 2.76, 2.76, 2.78, 3.06, 3.11, 3.14, 3.16, 3.16, 3.17]}, "guest_Voronoi_volume_A3": 15.6, "largest_move_of_the_host_A": 0.02, "guest_Bader_charge_e": -0.08, "segregation_energy_eV": -0.01}}, {"form": "in place of Mo, 3.0 Å from the plane", "such_places_per_nm2": 0.84, "r²SCAN": {"site_without_the_guest": {"neighbours": "13 Mo at a mean 2.89 Å and 1 O at a mean 3.60 Å", "Voronoi_volume_A3": 16.0}, "guest_to_neighbours_A": {"Mo": [2.66, 2.71, 2.71, 2.72, 2.73, 2.74, 2.76, 2.83, 3.13, 3.14, 3.16, 3.16, 3.17], "O": [3.6]}, "guest_Voronoi_volume_A3": 16.1, "largest_move_of_the_host_A": 0.01, "guest_Bader_charge_e": -0.21, "segregation_energy_eV": 0.0}}, {"form": "in place of Mo, 3.0 Å from the plane", "such_places_per_nm2": 0.84, "r²SCAN": {"site_without_the_guest": {"neighbours": "14 Mo at a mean 2.89 Å", "Voronoi_volume_A3": 15.4}, "guest_to_neighbours_A": {"Mo": [2.61, 2.69, 2.71, 2.71, 2.72, 2.72, 2.78, 2.79, 3.0, 3.1, 3.13, 3.17, 3.19, 3.23]}, "guest_Voronoi_volume_A3": 15.4, "largest_move_of_the_host_A": 0.01, "guest_Bader_charge_e": -0.1, "segregation_energy_eV": 0.0}}, {"form": "in place of Mo, 3.0 Å from the plane", "such_places_per_nm2": 0.84, "r²SCAN": {"site_without_the_guest": {"neighbours": "13 Mo at a mean 2.87 Å", "Voronoi_volume_A3": 15.4}, "guest_to_neighbours_A": {"Mo": [2.6, 2.69, 2.71, 2.72, 2.73, 2.74, 2.77, 2.78, 3.02, 3.11, 3.12, 3.16, 3.19]}, "guest_Voronoi_volume_A3": 15.5, "largest_move_of_the_host_A": 0.01, "guest_Bader_charge_e": -0.11, "segregation_energy_eV": 0.0}}, {"form": "in place of Mo, 2.9 Å from the plane (the roomiest site)", "such_places_per_nm2": 0.84, "r²SCAN": {"site_without_the_guest": {"neighbours": "13 Mo at a mean 2.93 Å", "Voronoi_volume_A3": 17.5}, "guest_to_neighbours_A": {"Mo": [2.64, 2.71, 2.72, 2.72, 2.73, 2.79, 2.81, 3.05, 3.11, 3.17, 3.2, 3.22, 3.23]}, "guest_Voronoi_volume_A3": 17.5, "largest_move_of_the_host_A": 0.01, "guest_Bader_charge_e": -0.07, "segregation_energy_eV": 0.05}}, {"form": "in place of Mo, 0.7 Å from the plane (the tightest site)", "such_places_per_nm2": 0.84, "r²SCAN": {"site_without_the_guest": {"neighbours": "3 O at a mean 2.34 Å, 7 Mo at a mean 2.78 Å and 1 Si at a mean 2.90 Å", "Voronoi_volume_A3": 14.2}, "guest_to_neighbours_A": {"O": [2.19, 2.34, 2.42], "Mo": [2.61, 2.61, 2.63, 2.76, 2.82, 2.92, 3.12, 3.21], "Si": [2.9]}, "guest_Voronoi_volume_A3": 14.1, "largest_move_of_the_host_A": 0.03, "guest_Bader_charge_e": 0.5, "segregation_energy_eV": 0.38}}], "lowest_form": {"segregation_energy_eV": {"r²SCAN": -0.02, "PBEsol": -0.01, "RPBE": -0.01}, "agreement": "In r²SCAN, PBEsol and RPBE the value is within 0.05 eV of zero."}, "cohesion": {"method": "The cell is parted between its two materials by 13 Å of vacuum, with a dipole correction, and relaxed. The change in the work of separation is the guest's energy on the faces less that in its lowest form at the interface (Rice and Wang's measure), so a positive one strengthens it and a negative one embrittles it. This is ideal brittle parting, with no plasticity, and it matters only as far as the guest gathers there. r²SCAN relaxed 10 of the potential's forms on the faces. Some places that would also draw an added Mo atom out of the perfect crystal aren't counted for an added guest. The two materials stay joined at the cell's second interface.", "lab_check": "This sort missed its lab check, of the sign of a guest's effect on adhesion. With the guest in the lowest form that counted on either face, r²SCAN (in some cases r²SCAN+rVV10) had the right sign in 12 of 13 cases where it lowers a measured adhesion, and in 6 of 11 where it raises one (3 of 11 before we found values on oxides' faces unsound, and stopped counting them). With the guest kept on the wire's face those were 9 of 13 and 9 of 11. Most of the measurements are loose, and a bare face can be far more reactive than a real one.", "doubts": ["The bare oxygen-rich face is far more reactive than a real one, and the lowest way of pairing its oxygens wasn't searched for.", "Some of these results are doubtful; see the notes after them."], "with_the_guest_on_the_face_of_the_wire": {"form": "in place of Mo, 2.1 Å beneath the outermost plane of the face of Mo", "r²SCAN": {"site_without_the_guest": {"neighbours": "14 Mo at a mean 2.89 Å", "Voronoi_volume_A3": 15.3}, "guest_to_neighbours_A": {"Mo": [2.59, 2.65, 2.73, 2.73, 2.74, 2.74, 2.75, 2.76, 3.08, 3.09, 3.14, 3.15, 3.16, 3.17]}, "guest_Voronoi_volume_A3": 15.3, "largest_move_of_the_host_A": 0.02, "guest_Bader_charge_e": -0.08, "change_in_work_function_eV": 0.0, "segregation_energy_eV": 0.0}, "change_in_work_of_separation_eV_per_guest": {"r²SCAN": 0.02, "PBEsol": 0.02, "RPBE": 0.02}, "at_this_coverage": {"r²SCAN": {"J_m2": 0.0, "percent_of_the_clean_work": 0.0}}, "agreement": "In r²SCAN, PBEsol and RPBE the value is within 0.05 eV of zero."}, "with_the_guest_on_the_face_of_the_other_material": "No value is given. That parting may be the easier one.", "notes_on_the_results": {"doubts": ["In r²SCAN, PBEsol and RPBE, on the faces, the cell without the guest is magnetic, and the guest can change its moments.", "The clean Mo parts more easily within itself, so this isn't where the joint would break, and its own atoms may also gain by staying on the other face.", "So its faces are metastable, and the value of a guest that disturbs them is unsure by up to about 4.3 eV."]}}, "structure": {"about": "The lowest form at the interface, relaxed in r²SCAN, in Å, from the guest outwards. The interface is normal to z.", "cell": [[-5.457, 7.718, 0.0], [-11.824, -5.145, 0.0], [0.071, -0.825, 23.797]], "atoms": "W 0.00 0.00 0.00; Mo -0.90 -1.29 -2.21; Mo 0.90 1.28 -2.22; Mo -0.94 -1.27 2.22; Mo 2.73 0.00 -0.02; Mo -2.73 0.00 -0.03; Mo 0.94 1.28 2.24; Mo 0.90 -2.59 0.04; Mo -0.90 2.59 0.02; Mo 1.76 -1.24 2.14; Mo -1.76 1.28 2.12; Mo 1.81 2.56 0.05; Mo -1.81 -2.56 0.03; Mo 1.82 -1.30 -2.22; Mo -1.82 1.30 -2.22; O 0.48 -2.27 3.60; O -0.47 2.29 3.61; Mo -3.65 -1.14 2.04; Mo 3.65 1.15 2.05; Mo 0.00 3.85 -2.21; Mo 3.62 -2.58 0.11; Mo 3.63 1.28 -2.22; Mo 0.00 0.00 -4.45; Mo -3.62 2.58 0.10; Mo 0.00 -3.86 -2.21; Mo -3.64 -1.28 -2.22; Mo -0.18 -3.92 2.31; Mo 0.16 3.92 2.33; O -2.45 -1.38 3.77; O 2.46 1.40 3.80; O -2.73 1.38 3.93; O 2.75 -1.32 3.95; Mo -4.37 1.33 2.26; Mo 4.37 -1.33 2.30; Mo 0.91 -2.57 -4.42; Mo -0.91 2.57 -4.43; Mo -2.73 -0.01 -4.43; Mo -4.54 1.29 -2.21; Mo 4.54 -1.29 -2.21; Mo -2.73 3.86 -2.21; Mo 2.73 0.00 -4.44; Mo 2.72 3.85 -2.23; Mo -2.73 -3.85 -2.23; Mo 4.56 2.56 0.04; Mo -4.57 -2.56 0.04; Mo 0.86 5.17 0.01; Mo -0.86 -5.18 -0.01; Mo -2.62 -4.02 2.14; Mo 2.61 4.01 2.19; Si -1.44 1.70 4.85; O -0.57 0.46 5.39; Mo -1.83 -2.58 -4.44; Mo 1.83 2.57 -4.45; Mo 5.47 0.00 0.02; Mo -5.47 0.00 0.01; Si 1.60 -2.08 4.82; Si -3.11 -2.49 4.75; Si 3.24 2.40 4.82; Mo 3.65 5.12 0.00; Mo 3.64 -2.59 -4.42; Mo -3.64 2.57 -4.44; Mo -3.66 -5.13 -0.01; O 0.99 -1.37 6.13; O -3.83 -3.60 3.80; O 3.83 3.60 3.89; Si -0.04 -0.28 6.72; O -1.93 -3.22 5.59; O 2.14 -3.47 5.39; Mo -0.90 -1.28 -6.64; Mo -0.91 -5.15 -4.43; Mo 6.36 1.29 -2.23; Mo 0.89 5.16 -4.44; Mo -6.37 -1.30 -2.22; Mo -4.56 -2.58 -4.46; Mo 4.56 2.56 -4.47; Mo 0.93 1.27 -6.70; O -5.07 2.63 3.92; O -1.77 2.48 6.23; O 5.02 -2.68 3.97; O 2.17 2.95 5.91; Mo 6.38 1.45 2.35; Mo -6.42 -1.49 2.36; Mo 5.44 0.01 -4.47; Mo -5.47 0.00 -4.44; Mo 1.86 -1.30 -6.68; Mo -1.86 1.30 -6.70; O -6.22 0.42 3.59; O 6.25 -0.50 3.66; O 4.43 1.64 5.62; O -4.15 -1.84 5.79; O -4.74 0.73 5.77; Si -5.78 1.45 4.79; O -1.30 -0.93 7.49; Mo -7.31 1.29 2.04; Mo 7.30 -1.31 2.06; Mo 0.00 3.84 -6.68; Mo 3.64 5.13 -4.45; Mo 0.02 -3.86 -6.68; Mo 7.27 -1.30 -2.24; Mo -7.28 1.29 -2.23; Mo -3.65 -5.15 -4.45; Mo -3.66 -1.28 -6.70; Mo 3.60 1.31 -6.76; Si 5.88 -1.59 4.83; O 4.98 -0.91 5.98; O 0.76 0.64 7.78; O 1.72 5.50 5.56; Mo -4.53 1.29 -6.62; Mo 4.51 -1.27 -6.66; Mo -2.74 3.86 -6.65; Mo 2.70 3.89 -6.65; Si -4.70 -0.61 6.66; Si 4.65 0.48 6.73; Si 1.92 4.34 6.68; Mo -2.76 -3.84 -6.70; Si -2.03 -4.51 6.55; O -1.57 -5.79 5.69; O 3.32 0.26 7.58; Si 2.68 -4.09 6.77; O 0.61 4.22 7.58; Mo 0.02 -0.08 -8.73; O -3.79 -0.29 7.94; Si 2.14 0.51 8.63; Si -2.33 -0.40 8.61; O -1.11 -4.22 7.82; O 3.50 -3.06 7.71; O 1.46 -4.63 7.69; Mo -1.03 2.52 -8.76; O -3.53 -4.74 7.07; Mo 0.95 -2.56 -8.82; Mo -2.71 -0.09 -8.87; Mo -1.84 -2.49 -8.75; Mo -6.36 -1.30 -6.69; Mo 6.39 1.28 -6.75; O -1.83 1.02 9.14; Mo 2.68 0.11 -9.04; O -6.18 -1.03 7.14; O 3.16 4.66 7.65; O 0.45 -2.62 9.17; Si 0.26 -4.13 8.65; Mo 1.87 2.61 -9.07; O 5.85 0.86 7.75; O 2.39 1.89 9.45; O 2.09 -0.70 9.69; Mo 7.29 -1.32 -6.66; Mo 3.68 -2.63 -8.89; Mo -7.30 1.30 -6.70; Mo -3.71 2.59 -8.97; Mo -0.89 -5.06 -8.73; Mo 0.80 5.12 -8.75; O -0.70 3.28 9.63; Mo 4.45 2.73 -8.80; O -2.42 -1.38 9.88; Mo -5.41 0.11 -8.80; Mo 5.43 -0.17 -8.80; Si 4.84 -3.22 8.59; O -0.93 0.99 -10.35; Mo -4.57 -2.73 -9.04; Si -4.51 -4.56 8.34; Si -1.23 1.94 10.32; Si 1.27 -1.90 10.37; O -4.09 -3.30 9.26; O 5.07 -1.87 9.45; O 1.62 1.26 -10.70; O 4.63 3.19 9.37; Mo 3.80 5.17 -8.91; Si -7.22 -0.72 8.32; O -1.22 -3.73 -10.37; Mo -3.82 -5.23 -9.01; O -3.96 0.73 -10.39; O 0.11 -5.08 9.94; O -0.01 1.26 11.13; Si 3.65 2.36 10.35; Si -3.33 -2.56 10.47; O 1.43 -3.70 -10.57; O 4.18 0.24 -10.52; O -6.81 0.65 9.06; O 1.19 4.12 -10.57; Si 0.23 0.99 -11.52; O 0.32 -1.28 11.53; O 2.21 -3.01 11.05; O 3.83 -2.67 -10.84; O -2.42 2.26 11.36; O 7.39 -0.76 9.24; O 4.32 1.05 11.01; O -3.73 -3.97 -10.65; O -2.30 -3.52 11.25; O 1.52 4.89 10.96; O 5.65 2.32 -10.49; Si -6.19 1.34 10.37; O -5.11 0.39 11.08; Si 6.40 -1.48 10.30; Si 2.58 -3.28 -11.65; Si -2.36 -3.92 -11.51; O -6.35 -0.04 -10.65; O 2.82 6.11 -10.51; O 3.32 3.28 11.61; O -4.39 -2.02 11.57; Si -5.02 0.15 -11.54; Si 5.01 1.23 -11.53; Si 2.13 5.04 -11.54; O -1.93 -6.05 11.40; O 6.19 -0.48 11.53"}, "run_times": ["relaxations with the learned potential PET-MAD, which propose the guest's sites, 3 runs (128 to 203 atoms): 237 to 645 s each on 16 vCPUs (AMD EPYC).", "r²SCAN relaxation, 4 runs (128 to 129 atoms): 162 to 811 s each on 8 vCPUs (AMD EPYC, Intel Xeon).", "r²SCAN single point, with a search for lower electronic states, in the DFT code, 5 runs (128 to 204 atoms): 38 to 201 s each on one H200.", "r²SCAN single point, with a search for lower electronic states, in the DFT code, 9 runs (128 to 203 atoms): 444 to 1,789 s each on 16 vCPUs (AMD EPYC, Intel Xeon).", "PBEsol stresses of the perfect crystal, for its lattice, in the DFT code (1 atoms): 5 s on 16 vCPUs (AMD EPYC).", "PBEsol single point, with a search for lower electronic states, in the DFT code (128 atoms): 376 s on 16 vCPUs (AMD EPYC).", "PBEsol single point, with a search for lower electronic states, in the DFT code, 5 runs (128 to 204 atoms): 31 to 111 s each on one H200.", "RPBE stresses of the perfect crystal, for its lattice, in the DFT code (1 atoms): 4 s on 16 vCPUs (AMD EPYC).", "RPBE single point, with a search for lower electronic states, in the DFT code (128 atoms): 297 s on 16 vCPUs (AMD EPYC).", "RPBE single point, with a search for lower electronic states, in the DFT code, 7 runs (128 to 204 atoms): 26 to 147 s each on one H200.", "r²SCAN relaxation, 16 runs (203 to 204 atoms): 14 to 131 s each on one H200.", "r²SCAN relaxation, 15 runs (203 atoms): 241 to 371 s each on 16 vCPUs (AMD EPYC, Intel Xeon).", "r²SCAN single point, with a search for lower electronic states, in the DFT code (203 atoms): 56 s on one H100.", "PBEsol single point, with a search for lower electronic states, in the DFT code, 2 runs (203 atoms): 31 to 116 s each on one H100."]}